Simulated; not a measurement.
{"material": "bilayer CoSb₂O₃Br₂", "family": "bilayers of layered halides, oxides and other crystals", "design": {"layer": "CoSb2O3Br2"}, "joint": "bilayer CoSb₂O₃Br₂", "method": "Two layers in vacuum, at 0 K, with their atoms and lattice relaxed in r²SCAN+rVV10 (PAW, 500 eV, and 700 eV for the lattice). They are also pressed up to 1.2 Å closer and relaxed again, and the lower minimum is kept. Stiffnesses are those between the layers' centres of mass, with each plane of atoms free to move as a whole, and that for shear is the mean of two directions. The parted layers keep the joint's lattice. Where a crystal has two unlike gaps that alternate, only one is calculated. Band gaps are found on a k-mesh, where any spin–orbit shift is r²SCAN's, and any shift to HSE06 is interpolated from a mesh that may be coarser. Energies and forces have no spin–orbit coupling or dipole correction. No other stacking, magnetic order or charge-density wave is sought.", "check_against_measurements": {"summary": "The gap was compared with those of 43 bulk crystals (Crystallography Open Database), 36 of them with halogens outermost. On the 40 that gave a value it was 0.02 Å too wide on average, and 0.11 Å off in a change between two of them, against 1.0 Å for predicting none. Only three had gaps under 2 Å, which came out about 0.16 Å too narrow, and without them the error is 0.09 Å against 0.46. All but one had at most 8 atoms in a layer's cell, as only half of the list does. The comparison leaves out hydroxides, which are unchecked, and five layers with pnictogens outermost that had been compared earlier, one of which was 1.1 Å wider than its bulk crystal. The stiffnesses were compared with 13 crystals' each, nearly all from a bulk crystal's elastic constants or vibrations, which needn't be a bilayer's. A change in the shear stiffness was off by a factor of 2.3, against 2.7 for predicting none, and one in the normal stiffness by a factor of 2.6, which is no better than predicting none. Without that same pnictogen the factors are 1.5 and 1.9. The work of separation is unchecked.", "properties": {"gap between the layers": {"bar": "met", "least_change_taken_as_resolved": "0.35 Å"}}, "failed": {"normal stiffness": "an error in a change of 0.96 in the logarithm, against a bar of 0.25 and 0.88 for predicting no change"}}, "start": "The layers began as they lie in a library's structure of the crystal, in space group 2, which a learned potential had relaxed. Their gap began at 2.41 Å. Once relaxed, they were pressed 1.2 Å closer and relaxed again, which led to the same energy, within 0.002 J/m².", "spins": "The spins began parallel. In one layer as it began, they lower the cell's energy by 4.38 eV. The cell's moment is 12.00 μB.", "k_mesh": [12, 7], "values": {"normal_stiffness_GPa_per_nm": 41.3, "breathing_mode_per_cm": 23.8, "breathing_mode_share_of_rigid_motion": 0.96, "shear_stiffness_GPa_per_nm": 10.5, "shear_modes_per_cm": [5.5, 15.7], "gap_between_outermost_nuclei_angstrom": 2.049, "nearest_atoms": "Br–Sb", "nearest_distance_angstrom": 3.74, "work_of_separation_J_per_m2": 0.254, "rigid_pull_angstrom_and_J_per_m2": [[-0.3575, 0.0469], [-0.1775, 0.0097], [0.0025, 0.0], [0.1825, 0.0072], [0.3625, 0.0237], [0.5425, 0.0448], [0.7225, 0.0671], [0.9025, 0.0889], [1.0825, 0.1091]], "one_layer_as_it_lies_in_the_joint": {"method": "HSE06 without spin–orbit coupling", "band_gap_eV": 3.52}, "bilayer": {"method": "HSE06 without spin–orbit coupling", "band_gap_eV": 3.49}}, "structure_before_relaxing": {"lattice_angstrom": [[5.2968, 0.0, 0.0], [-4.2522, 8.1028, 0.0], [0.0, 0.0, 29.16]], "symbols": ["Co", "Br", "O", "Sb", "Br", "O", "O", "O", "Sb", "Sb", "Sb", "Br", "Co", "O", "O", "Br", "Co", "Br", "O", "Sb", "Br", "O", "O", "O", "Sb", "Sb", "Sb", "Br", "Co", "O", "O", "Br"], "positions_angstrom": [[-0.479, 5.522, 10.262], [-1.382, 5.512, 7.299], [-1.647, 7.156, 10.198], [1.98, 4.034, 8.694], [0.152, 6.019, 12.661], [-1.941, 4.061, 10.219], [0.754, 3.539, 10.455], [1.25, 5.884, 9.22], [-3.052, 7.612, 8.774], [-2.387, 8.092, 11.9], [2.13, 3.566, 11.98], [3.959, 1.581, 8.013], [-0.707, 2.079, 10.412], [0.461, 0.445, 10.476], [2.861, 1.716, 11.454], [0.196, 2.088, 13.375], [-1.594, 5.27, 18.748], [-2.497, 5.261, 15.785], [-2.763, 6.904, 18.684], [0.865, 3.783, 17.18], [-0.963, 5.768, 21.147], [2.241, 3.81, 18.705], [-0.361, 3.288, 18.941], [0.135, 5.633, 17.706], [1.129, 7.36, 17.26], [-3.502, 7.84, 20.386], [1.015, 3.315, 20.466], [2.843, 1.33, 16.499], [3.474, 1.827, 18.898], [4.643, 0.193, 18.962], [1.745, 1.465, 19.94], [-0.92, 1.837, 21.861]], "layer": [0, 0, 0, 0, 0, 0, 0, 0, 0, 0, 0, 0, 0, 0, 0, 0, 1, 1, 1, 1, 1, 1, 1, 1, 1, 1, 1, 1, 1, 1, 1, 1]}, "structure": {"lattice_angstrom": [[5.2107, -0.0468, 0.0], [-4.2543, 7.991, 0.0], [0.0, 0.0, 29.16]], "symbols": ["Co", "Br", "O", "Sb", "Br", "O", "O", "O", "Sb", "Sb", "Sb", "Br", "Co", "O", "O", "Br", "Co", "Br", "O", "Sb", "Br", "O", "O", "O", "Sb", "Sb", "Sb", "Br", "Co", "O", "O", "Br"], "positions_angstrom": [[-0.473, 5.477, 10.537], [-1.287, 5.475, 7.706], [-1.62, 7.094, 10.533], [1.926, 3.963, 9.02], [0.134, 5.935, 12.924], [-1.9, 4.046, 10.507], [0.778, 3.493, 10.763], [1.267, 5.798, 9.574], [-2.993, 7.556, 9.115], [-2.381, 7.978, 12.218], [2.166, 3.534, 12.253], [3.965, 1.563, 8.387], [-0.646, 2.058, 10.765], [0.486, 0.427, 10.805], [2.81, 1.691, 11.712], [0.124, 2.101, 13.554], [-1.683, 5.176, 18.393], [-2.452, 5.133, 15.603], [-2.815, 6.807, 18.353], [0.716, 3.654, 16.905], [-1.083, 5.624, 20.77], [2.104, 3.694, 18.394], [-0.429, 3.188, 18.65], [0.072, 5.496, 17.446], [1.008, 7.2, 16.939], [-3.59, 7.669, 20.043], [0.956, 3.224, 20.137], [2.748, 1.253, 16.234], [3.355, 1.71, 18.62], [4.502, 0.093, 18.625], [1.615, 1.39, 19.583], [-1.042, 1.759, 21.451]], "layer": [0, 0, 0, 0, 0, 0, 0, 0, 0, 0, 0, 0, 0, 0, 0, 0, 1, 1, 1, 1, 1, 1, 1, 1, 1, 1, 1, 1, 1, 1, 1, 1]}, "run_times": ["r²SCAN+rVV10 single points, 2 runs (16 atoms): 48 to 64 s each on 16 vCPUs (AMD EPYC, Intel Xeon).", "r²SCAN+rVV10 relaxation of the lattice in the DFT code, 3 runs (32 atoms): 1,817 to 4,206 s each on 16 vCPUs (AMD EPYC, Intel Xeon).", "r²SCAN+rVV10 relaxation, 3 runs (16 to 32 atoms): 359 to 1,331 s each on 16 vCPUs (AMD EPYC, Intel Xeon).", "r²SCAN+rVV10 single points, 126 runs (32 atoms): 122 to 923 s each on 16 vCPUs (AMD EPYC, Intel Xeon).", "r²SCAN+rVV10 band edges, 4 runs (16 to 32 atoms): 46 to 437 s each on 16 vCPUs (AMD EPYC, Intel Xeon).", "HSE06 band edges, 2 runs (16 to 32 atoms): 924 to 11,814 s each on 16 vCPUs (AMD EPYC, Intel Xeon)."]}